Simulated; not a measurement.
{"formula": "TiTa5Nb4", "space_group": "P4/mmm", "property": "magnetic ground state among collinear orders", "method": {"name": "r²SCAN", "program": "dft", "known_error": "On metals with no moment on V to Ni or in an f shell in our tests, it told rightly whether a magnet has a net moment or is an antiferromagnet in 4 of 7, gave moments to 7 of 18 that have no magnetic order, and made weak magnets' moments several times too large. Its competing phases and elements may have used any of our builds. Put on one zero, their energies agreed within 0.13 meV per atom in nine of ten, but about one magnetic run in fifty ended in another state."}, "notes": ["The moments are spins alone, and a site's is that within a sphere whose radius is about 0.4 of its atom's shortest bond.", "A label such as Nb1 counts that element's sites, in the structure's order.", "The values with spin–orbit coupling rest on a further run, with no atom moved and the spins started along c. All the others leave it out."], "caution": "Some of these results are doubtful; see the notes after them.", "values": {"magnetic_order": "antiferromagnetic", "kind_of_order_is_decided_in_this_method": true, "net_moment_μB_per_formula_unit": 0.0, "site_moments_μB": {"Ti": [0.86, -0.86], "Nb1": [0.08, -0.08]}, "with_spin_orbit": {"sizes_of_spin_moments_μB": {"Ti": 0.83}}, "without_it_on_the_same_k_points": {"sizes_of_spin_moments_μB": {"Ti": 0.89}}, "list_of_orders": [{"order": "the ground state's order (spins opposed in all of the Ti–Ti pairs at 3.30 Å and none at 16.44 Å)", "energy_meV_per_magnetic_atom": -41}, {"order": "spins opposed in all of the Ti–Ti pairs at 3.30 Å and all at 16.44 Å", "energy_meV_per_magnetic_atom": -35}, {"order": "spins opposed in all of the Ti–Ti pairs at 3.30 Å and half at 16.44 Å", "energy_meV_per_magnetic_atom": -33}, {"order": "no moments", "energy_meV_per_magnetic_atom": 0}]}, "structure": {"cell": {"a": 3.31, "c": 16.421}, "sites": [["Ti", "1a", 0, 0, 0], ["Ta", "1d", 0.5, 0.5, 0.5], ["Ta", "2h", 0.5, 0.5, 0.1008], ["Ta", "2h", 0.5, 0.5, 0.2984], ["Nb", "2g", 0, 0, 0.1986], ["Nb", "2g", 0, 0, 0.3998]], "relaxed_in": "r²SCAN", "starting_structure": "a calculated one from the Alexandria database"}, "ground_state": {"method": "r²SCAN", "program": "dft", "energy_above_hull_meV_per_atom": 30}, "notes_on_the_results": {"notes": ["By their coarse meshes of k-points, the list's energies can be several meV off.", "Another structure of this formula, one from Alexandria in space group C2/m, lies 5 meV per atom below the crystal.", "Spins are opposed in all of the Ti–Ti pairs at 3.31 Å and in none at 4.68 Å. The spins form alternating (110) layers, 2.3 Å apart. Only some starts reach its moments, and DFT often gives such a metal moments that the real one lacks, so this one's may not be real.", "This is the lowest state found from ten collinear starts. The list's distances and energies, per Ti, are from rougher runs with fewer k-points, on the structure relaxed from parallel spins. With the two compared states relaxed and with the full k-points, this state lies 41 meV per Ti below the state without moments."]}}